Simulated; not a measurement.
{"formula": "Ba2PdZn3Ge4", "space_group": "P-4m2", "property": "optical response and colour of a metal", "method": {"name": "r²SCAN", "program": "dft", "known_error": "In our tests on 21 metals, its reflectance near 633 nm missed the measured one by 4 percentage points in the median, but by 19 to 28 in copper, TiN and AuAl₂, and in an earlier test by 38 in VN."}, "notes": ["The spectrum is that of independent particles, without local fields or spin–orbit coupling. The free electrons' damping isn't calculated, but taken as 0.1 eV. The transitions between bands are smeared by 0.1 eV, and their lifetimes, which would smooth peaks and dips, are left out.", "A reflectance is a flat surface's at normal incidence, and the colour is that of its mirror reflection in daylight. They and ε are means over polarisations. The film is free-standing and has that mean ε, and the sunlight is AM1.5G. The sphere is far smaller than the wavelength, and a value for a range is a mean over photon energy. The dip is the lowest clear local minimum from 390 to 750 nm, and its place is only rough.", "The lowest plasmon is taken as the first energy at which ε₁ rises through zero with an ε₂ under 2, or under 5 if that zero is sharp. The strongest peak of energy loss can lie far higher. Over 8 eV ε₁ often grazes zero, so the plasmon can be many eV wide, and another zero could have counted. Its energy hasn't been tested against measurement."], "structure": {"cell": {"a": 4.519, "c": 10.546}, "sites": [["Ba", "2g", 0, 0.5, 0.2488], ["Pd", "1a", 0, 0, 0], ["Zn", "1b", 0.5, 0.5, 0], ["Zn", "2g", 0, 0.5, 0.6288], ["Ge", "1c", 0.5, 0.5, 0.5], ["Ge", "1d", 0, 0, 0.5], ["Ge", "2g", 0, 0.5, 0.8792]], "relaxed_in": "r²SCAN", "starting_structure": "a calculated one from the Alexandria database"}, "values": {"unscreened_plasma_energy_of_free_electrons_eV": 4.37, "least_unscreened_plasma_energy_over_polarisations_eV": 2.77, "polarisation_of_plasmon_and_onset": "across c", "lowest_plasmon_eV": 12.15, "interband_onset_eV": null, "reflectance_percent": {"450 nm": 53, "550 nm": 48, "633 nm": 45, "650 nm": 45}, "permittivity_at_633_nm": {"ε1": 2.7, "ε2": 13}, "dip_in_reflectance": {"wavelength_nm": 660, "reflectance_percent": 45}, "interband_ε2": {"0.5 eV": 67, "0.75 eV": 52, "1 eV": 37, "1.25 eV": 15, "1.5 eV": 11, "2 eV": 14, "3 eV": 12, "5 eV": 7.5}, "colour_CIELAB": {"L*": 75, "a*": -1, "b*": -4, "C*": 4}, "sunlight_absorbed_by_an_opaque_piece_percent": 40, "daylight_through_a_10_nm_film_percent": 29, "width_of_hyperbolic_range_eV": 0.0, "absorption_of_a_small_sphere_in_water_um2_per_um3": {"400 to 700 nm": 17, "700 to 1350 nm": 7.4}, "mean_interband_ε2_from_800_to_2500_nm": 35}, "ground_state": {"method": "r²SCAN", "program": "dft", "energy_above_hull_meV_per_atom": 63, "magnetic_order": "none"}, "notes_on_the_results": {"notes": ["The free electrons' plasma energy is 4.37 eV (5.0 across c and 2.8 along c). The plasmon is given for light polarised across c, where the crystal conducts best. That polarisation's ε₁ first rises through zero at 2.31 eV, but with an ε₂ of 15 that is too damped to count as a plasmon. The lowest zero that is sharp, or has little loss, is the plasmon at 12.15 eV.", "Up to 8 eV, the mean ε₂ of the transitions between bands has a local peak of 17 at 2.5 eV. For light polarised across c, the ε₂ of the transitions between bands is already over 1 at 0.3 eV, the lowest energy that is looked at, so no onset is given. A clear window, in which it stays under 1 just above the plasmon, is looked for only where the plasmon lies under 5 eV.", "At 633 nm, by axis, ε is −0.28 + 13i across c and 8.7 + 13i along c. Depending on the polarisation, it reflects 48% across c and 41% along c, a contrast of 7 points.", "Between 0.5 and 5 eV, a small sphere of it in water absorbs with its most prominent peak at 1.78 eV, where its cross-section for each volume is 15 μm² per μm³ and ε is −4.1 + 11i for the polarisation that absorbs most. By 5 eV that cross-section has risen further, to 71. The sphere's plasmon needs ε₁ near −3.5 and a small ε₂.", "From 1.50 eV to 2.30 eV, ε₁ is negative for one polarisation and positive for another, and that is the widest of several such stretches. But to count as hyperbolic it has to be larger in size than ε₂ in both, and no such range is 0.05 eV wide. Within that stretch it comes nearest at 1.71 eV, where ε is −6.3 + 11i across c and 5.0 + 9.1i along c."]}, "run_times": {"this_property": ["r²SCAN single point with independent-particle optics (10 atoms, 294 k-points, 147-point k-mesh for the optics, 143 bands, k·p interpolation between the k-points): 79 s on 4 vCPUs (AMD EPYC)."]}}